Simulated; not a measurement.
{"formula": "CsNaHfSe3", "space_group": "Cmcm", "property": "relaxed structure and formation energy", "method": {"name": "r²SCAN+rVV10", "program": "dft"}, "notes": ["A learned potential took the relaxation's first steps, and DFT finished it. No distortion of lower symmetry was looked for, except any that an order of spins or orbitals brings, so the crystal may be unstable against one.", "The values with spin–orbit coupling rest on a further run, with no atom moved. All the others leave it out.", "The hull is built from a list of measured and predicted phases of these elements, in the same method. Most of those were relaxed by a learned potential and then loosely by DFT, which in a few left the potential's cell as it was.", "In our tests the cohesive energies of 22 transition metals missed by 0.4 eV per atom on average, and a compound carries its elements' errors in proportion.", "A label such as Se1 counts that element's sites, in the structure's order.", "The formation energy is relative to bcc Cs, bcc Na, hcp Hf and trigonal Se.", "Our list of phases has no other structure of this formula, so none was compared.", "The gap in r²SCAN+rVV10 is typically 20 to 30% too narrow, by our tests."], "structure": {"cell": {"a": 7.585, "b": 13.81, "c": 7.281}, "sites": [["Cs", "4c", 0, 0.24, 0.25], ["Na", "4c", 0, 0.9299, 0.25], ["Hf", "4c", 0, 0.5523, 0.25], ["Se", "4c", 0, 0.7288, 0.25], ["Se", "8e", 0.2666, 0, 0]], "relaxed_in": "r²SCAN+rVV10", "before_relaxation": {"source": "a calculated one from the Alexandria database", "space_group": "Cmcm", "cell": {"a": 7.694, "b": 14.299, "c": 7.322}, "sites": [["Cs", "4c", 0, 0.2424, 0.25], ["Na", "4c", 0, 0.9253, 0.25], ["Hf", "4c", 0, 0.5526, 0.25], ["Se", "4c", 0, 0.7248, 0.25], ["Se", "8e", 0.2688, 0, 0]]}}, "values": {"formation_energy_eV_per_atom": -1.534, "energy_above_hull_meV_per_atom": 43, "cohesive_energy_eV_per_atom": 4.32, "band_gap_eV": 1.95, "gap_is_direct": false, "least_direct_gap_eV": 1.98, "density_g_per_cm3": 4.98, "volume_Å3_per_atom": 31.78, "magnetic_order": "none", "formation_energy_with_spin_orbit_eV_per_atom": -1.533, "band_gap_with_spin_orbit_eV": 1.94, "least_direct_gap_with_spin_orbit_eV": 1.97, "dimensions_of_bonding": 3, "is_polar": false, "nearest_neighbours_Å": {"Hf–Se": 2.44, "Na–Se": 2.78, "Cs–Se": 3.67}, "neighbours": {"Cs": "12 Se (4 at 3.67 to 3.80 and 8 at 4.29 to 4.40 Å), 3 Na (1 at 4.28 and 2 at 4.33 Å) and 1 Hf at 4.31 Å [distorted CsSe₁₂ cuboctahedron]", "Na": "5 Se (1 at 2.78 and 4 at 2.89 Å) [NaSe₅ square pyramid]", "Hf": "5 Se (1 at 2.44 and 4 at 2.64 Å) [HfSe₅ square pyramid]", "Se1": "1 Hf at 2.44 Å, 1 Na at 2.78 Å and 4 Cs (2 at 3.67 and 2 at 3.80 Å)", "Se2": "2 Hf at 2.64 Å, 2 Na at 2.89 Å and 4 Cs (2 at 4.29 and 2 at 4.40 Å)"}, "shortest_distances_of_other_pairs_Å": {"Hf–Hf": 3.92}, "lowest_mixture_of_other_formulas": [{"formula": "Cs2HfSe3", "space_group": "Cmcm", "share_of_atoms": 0.5, "formation_energy_eV_per_atom": -1.623, "structure_is_by_analogy": true}, {"formula": "Na2HfSe3", "space_group": "C2/m", "share_of_atoms": 0.5, "formation_energy_eV_per_atom": -1.529, "structure_is_by_analogy": true}], "energy_above_that_mixture_meV_per_atom": 43}, "notes_on_the_results": {"notes": ["Through its 5 Se, Na shares edges with 2 Na and 2 Hf, and corners with 5 Hf. Through its 5 Se, Hf shares edges with 2 Na and 2 Hf, and corners with 5 Na. That count leaves out Cs.", "No moments survive from a start with parallel spins.", "The band gap is indirect, from the zone-boundary point k = (0, 1, 0) to Γ. The least direct gap lies at the zone-boundary point k = (0, 1, 0). Here k is in the reciprocal axes of the conventional cell."], "on_the_method": {"known_error": "On compounds with a large volume per atom in our tests, it missed measured formation enthalpies by 0.06 eV per atom and volumes by 1.7% on average. Its competing phases and elements may have used any of our builds. Put on one zero, their energies agreed within 0.13 meV per atom in nine of ten, but about one magnetic run in fifty ended in another state."}}, "run_times": {"relaxation_and_ground_state": ["The learned potential PET-MAD, first guess at the structure, which DFT may not use (12 atoms): 15 s on 4 vCPUs (AMD EPYC).", "r²SCAN+rVV10 single point, 3 runs (12 atoms): from 9 s (16 k-points) to 16 s (5×5×5 k-mesh) on 4 vCPUs (AMD EPYC), summing to 37 s.", "r²SCAN+rVV10 relaxation (12 atoms, 3×3×3 k-mesh, 6 steps): 23 s on 4 vCPUs (AMD EPYC).", "r²SCAN+rVV10 single point with band energies (12 atoms, 36 k-points, bands at 33 k-points): 9 s on 16 vCPUs (Intel Xeon).", "r²SCAN+rVV10 single point with band energies (12 atoms, 36 k-points, bands at 15 k-points): 11 s on 4 vCPUs (AMD EPYC).", "r²SCAN+rVV10+SOC single point with band energies (12 atoms, 16 k-points, bands at 11 k-points): 19 s on 16 vCPUs (Intel Xeon).", "Together these used 13 vCPU-minutes."]}}